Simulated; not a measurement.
{"formula": "SrHgAs2O7", "space_group": "P-1", "property": "refractive index and optical absorption", "method": {"name": "r²SCAN by independent particles, moved to HSE06's gap, without excitons, local fields, phonons or spin–orbit coupling", "program": "dft", "known_error": "In our tests on 54 crystals with direct gaps over 1.2 eV, it missed the refractive index measured below the gap by 3% on average, while Abbe numbers were about a quarter too high, and absorption near the edge was often only half the measured."}, "notes": ["If p, d or f levels of Hg form a band edge, spin–orbit coupling mixes them, which can brighten a weak or forbidden transition, though not one that parity forbids, and can shrink the spread between polarisations.", "The onsets share the error of HSE06's gap. In our tests on 150 semiconductors to which it gave 1 to 4 eV, HSE06 missed the measured gap by 0.3 eV on average, and was up to about 1 eV too narrow in ionic ones.", "The remaining notes are on the crystal's structure and ground state.", "The gap in r²SCAN is typically 20 to 30% too narrow, by our tests."], "structure": {"cell": {"a": 5.822, "b": 7.292, "c": 7.545, "alpha": 101.49, "beta": 89.76, "gamma": 98.96}, "sites": [["Sr", "2i", 0.1826, 0.2719, 0.4383], ["Hg", "2i", 0.189, 0.1736, 0.9066], ["As", "2i", 0.2912, 0.6678, 0.8792], ["As", "2i", 0.3152, 0.7755, 0.3174], ["O", "2i", 0.0859, 0.8065, 0.8655], ["O", "2i", 0.1089, 0.9141, 0.3235], ["O", "2i", 0.2192, 0.4488, 0.7621], ["O", "2i", 0.2583, 0.6308, 0.4622], ["O", "2i", 0.2896, 0.6237, 0.1011], ["O", "2i", 0.4107, 0.1085, 0.6588], ["O", "2i", 0.4399, 0.2239, 0.153]], "relaxed_in": "r²SCAN", "starting_structure": "a calculated one from the Materials Project"}, "values": {"refractive_index_at_long_wavelengths": 1.85, "electronic_permittivity": 3.43, "refractive_index_at_589_nm": 1.89, "refractive_index_at_589_nm_by_polarisation": {"along b": 1.87, "at 27° from c": 1.9, "at 25° from a": 1.91}, "birefringence_at_long_wavelengths": 0.036, "birefringence_at_589_nm": 0.039, "abbe_number": 32, "onset_of_direct_absorption_at_1_per_μm_eV": 4.05, "onset_above_band_gap_eV": 0.85, "onset_of_direct_absorption_at_10_per_μm_eV": 4.76, "direct_absorption_at_589_nm_per_μm": 0, "efficiency_of_an_ideal_solar_cell_0.5_μm_thick_by_direct_absorption_percent": 0.5}, "ground_state": {"method": "r²SCAN", "program": "dft", "energy_above_hull_meV_per_atom": 0, "magnetic_order": "none"}, "notes_on_the_results": {"notes": ["Every transition is moved up by 1.10 eV, which makes the least direct gap 3.26 eV, as in HSE06. The band gap in HSE06 is 3.20 eV, and without phonons nothing is absorbed between the two.", "The transition across r²SCAN's least direct gap, at Γ, is weak: its Kane energy 2|p|²/m is 0.05 eV, as a mean over polarisations. The first transition at that point whose mean Kane energy is 1 eV or more lies 1.05 eV higher.", "Direct absorption that is under 1 per μm, but can still matter in a thick piece, begins at the least direct gap of 3.26 eV.", "Some polarisation reaches 1 per μm at 3.95 eV, and at 4.20 eV all of them do, a spread of 0.26 eV. The first polarisation lies at 51° from a and the last at 43° from c, 70° apart.", "Up to 10 eV, the mean ε₂, smoothed, has a peak of 2.9 at 7.9 eV.", "Spin–orbit coupling, which is left out, narrows the band gap by 0.05 eV, but hardly changes the least direct one."]}, "run_times": {"this_property": ["HSE06 single point with band energies (22 atoms, 36 k-points, bands at 8 k-points): 43 s on 16 vCPUs (AMD EPYC).", "r²SCAN single point with independent-particle optics, 2 runs (22 atoms, 60 k-points): 17 s (1 k-point for the optics, 42 empty bands) and 7.1 min (77 empty bands) on 16 vCPUs (AMD EPYC).", "Together these used 2.2 vCPU-hours."]}}